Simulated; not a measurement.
{"formula": "Y2Sc3Sn4", "space_group": "P2_1/c", "property": "Mössbauer parameters", "of": {"nucleus": "119Sn"}, "method": {"name": "r²SCAN", "program": "dft", "known_error": "In our tests its isomer shifts missed 27 measured ones by 0.12 mm/s on average, and its splittings were typically a quarter off, and too large for tin(II)."}, "notes": ["The parameters are for atoms at rest. Velocities are for the γ ray of 23.87 keV. The splitting has the sign of eQVzz, for the excited level's tabulated quadrupole moment Q of −132 mb (Stone, IAEA, INDC(NDS)-0833, 2021). A site's number counts its element's sites in the structure's order.", "The isomer shift is against CaSnO₃ or SnO₂, from the density at the nucleus by a straight line that is fitted to the measured shifts of 27 sites. How well it ranks similar crystals hasn't been tested.", "Spin–orbit coupling is left out, which can move the gradients at and beside Sn. In our tests it moved some heavy elements' by next to nothing, and Bi's in Bi₂Se₃ by over half."], "values": {"sites": {"Sn1": {"isomer_shift_mm_per_s": 1.81, "quadrupole_splitting_mm_per_s": -0.97, "Vzz_1e21_V_per_m2": 11.0, "asymmetry": 0.63, "Vzz_axis": "towards a neighbouring Sn"}, "Sn2": {"isomer_shift_mm_per_s": 1.83, "quadrupole_splitting_mm_per_s": -0.87, "Vzz_1e21_V_per_m2": 9.69, "asymmetry": 0.71, "Vzz_axis": "at 53° to its shortest bond (to Sc)"}}, "mean_isomer_shift_mm_per_s": 1.82}, "structure": {"cell": {"a": 7.962, "b": 7.92, "c": 7.702, "beta": 110.94}, "sites": [["Y", "4e", 0.3076, 0.1785, 0.443], ["Sc", "2a", 0, 0, 0], ["Sc", "4e", 0.2514, 0.6621, 0.2602], ["Sn", "4e", 0.0065, 0.1375, 0.6394], ["Sn", "4e", 0.4147, 0.5428, 0.6621]], "relaxed_in": "r²SCAN", "starting_structure": "a calculated one from the Alexandria database"}, "ground_state": {"method": "r²SCAN", "program": "dft", "energy_above_hull_meV_per_atom": 0, "magnetic_order": "none"}, "notes_on_the_results": {"notes": ["By Löwdin's projections, Sn1's valence shell holds 1.39 s and 3.32 p electrons, of which the p orbital along the axis of Vzz holds 0.98 electrons, and the two across it 1.17 each on average; Sn2's valence shell holds 1.41 s and 3.36 p electrons, of which the p orbital along the axis of Vzz holds 1.02 electrons, and the two across it 1.17 each on average. These counts move charge from anions to cations, so they compare only between sites with like neighbours, and to about 0.03 electron. In our tests an imbalance of under 0.2 electron followed the gradient poorly. In a few test crystals an s electron was worth about +3.6 mm/s of shift, and a p electron −0.4."]}, "run_times": {"this_property": ["r²SCAN single point with electric field gradients, 2 runs (18 atoms): 24 s (192 k-points) and 41 s (392 k-points) on 16 vCPUs (AMD EPYC).", "r²SCAN single point (18 atoms, 192 k-points): 29 s on 16 vCPUs (AMD EPYC).", "Together these used 25 vCPU-minutes."]}}